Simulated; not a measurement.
{"formula": "C14H6K2O18Tb2", "space_group": "P-1", "property": "relaxed structure and formation energy", "method": {"name": "r²SCAN+rVV10", "program": "our DFT code", "known_error": "On molecular and organic crystals with hydrogen in our tests, none with a Hubbard U, it put 14 formation energies 0.1 eV per atom below their measured enthalpies, and made volumes 5% too small, on average. Its competing phases and elements may have used one too. Put on one zero, their energies agreed within 0.13 meV per atom in nine of ten, but about one magnetic run in fifty ended in another state."}, "notes": ["The hull is built from a list of measured and predicted phases of these elements, in the same method. Most of those were relaxed by a learned potential and then loosely by DFT, which in a few left the potential's cell as it was.", "An organic compound can lie far above the hull and still keep, since its bonds change only over high barriers.", "The groups are judged by their atoms' distances, and leave out bonds to metals.", "A label such as H1 counts that element's sites, in the structure's order.", "Our list of phases has no other structure of this formula, so none was compared.", "Tb is calculated as trivalent, with its 4f electrons held in the core, so their moment and levels are left out. Its PAW file is pslibrary's, regenerated with an added f projector that was set by agreement with VASP.", "Holding 4f in the core leaves false steps in formation energy from one lanthanide to the next. In our tests against measurement, and relative to La₂O₃, the sesquioxides in plain r²SCAN are bound too weakly by 0.4 eV for each Pr, 0.25 for Nd and 0.1 for Sm, and too strongly by up to 0.1 for Tb to Er and 0.2 for Tm. Gd's and Lu's, with 4f in the valence, are 0.15 and 0.2 too weak on that scale. The steps are smaller in alloys. The energy above the hull mostly cancels these steps. A frozen 4f shell overstates the lanthanides' contraction. In our r²SCAN tests against measured cells, insulators' volumes were typically 2% too large with Pr or Nd and 1 to 2% too small with Dy to Tm, against 0.5% too large with Y, La or Lu. Tb's filled 4f level can really lie above the anions' bands, and narrow the gap greatly. Tb₂O₃'s measured optical gap is 3.8 eV (quoted by Gillen et al., arXiv:1208.0503), while in our test HSE06 gave 5.1 with Tb's 4f shell frozen.", "The gap in r²SCAN+rVV10 is usually too narrow, unless a real 4f level lies inside it."], "structure": {"cell": {"a": 6.619, "b": 7.488, "c": 10.797, "alpha": 100.44, "beta": 103.08, "gamma": 106.99}, "sites": [["K", "2i", 0.1317, 0.3765, 0.3966], ["Tb", "2i", 0.1313, 0.8463, 0.2467], ["H", "2i", 0.1344, 0.1754, 0.1102], ["H", "2i", 0.363, 0.2307, 0.2249], ["H", "2i", 0.4399, 0.7848, 0.9357], ["C", "2i", 0.0315, 0.4375, 0.045], ["C", "2i", 0.2964, 0.4799, 0.7259], ["C", "2i", 0.3682, 0.1316, 0.8067], ["C", "2i", 0.4004, 0.4858, 0.8671], ["C", "2i", 0.4346, 0.3246, 0.9042], ["C", "2i", 0.466, 0.6594, 0.964], ["C", "2i", 0.484, 0.0995, 0.5085], ["O", "2i", 0.0078, 0.2667, 0.9883], ["O", "2i", 0.1009, 0.5146, 0.1662], ["O", "2i", 0.1116, 0.3472, 0.6625], ["O", "2i", 0.1649, 0.0363, 0.7561], ["O", "2i", 0.2089, 0.1383, 0.1853], ["O", "2i", 0.3065, 0.1017, 0.4378], ["O", "2i", 0.3635, 0.759, 0.4089], ["O", "2i", 0.392, 0.6088, 0.6789], ["O", "2i", 0.4797, 0.9259, 0.2138]], "relaxed_in": "r²SCAN+rVV10", "before_relaxation": {"source": "a measured one from the Crystallography Open Database", "space_group": "P-1", "cell": {"a": 6.674, "b": 7.603, "c": 11.003, "alpha": 100.21, "beta": 103.89, "gamma": 106.92}, "sites": [["K", "2i", 0.1351, 0.3747, 0.3971], ["Tb", "2i", 0.1345, 0.8438, 0.2437], ["H", "2i", 0.128, 0.157, 0.124], ["H", "2i", 0.35, 0.205, 0.209], ["H", "2i", 0.4423, 0.7614, 0.94], ["C", "2i", 0.031, 0.4378, 0.0448], ["C", "2i", 0.2919, 0.4784, 0.7288], ["C", "2i", 0.3668, 0.1356, 0.8098], ["C", "2i", 0.3999, 0.4863, 0.8697], ["C", "2i", 0.4359, 0.3268, 0.9062], ["C", "2i", 0.4653, 0.656, 0.9642], ["C", "2i", 0.4842, 0.0975, 0.507], ["O", "2i", 0.0063, 0.27, 0.9893], ["O", "2i", 0.1021, 0.5145, 0.1638], ["O", "2i", 0.1076, 0.3473, 0.6668], ["O", "2i", 0.1626, 0.0394, 0.7635], ["O", "2i", 0.2139, 0.1331, 0.1812], ["O", "2i", 0.3109, 0.1001, 0.4329], ["O", "2i", 0.3675, 0.7628, 0.4104], ["O", "2i", 0.3873, 0.6005, 0.6819], ["O", "2i", 0.486, 0.92, 0.2137]]}}, "values": {"formation_energy_eV_per_atom": -1.408, "energy_above_hull_meV_per_atom": 98, "band_gap_eV": 3.48, "gap_is_direct": true, "least_direct_gap_eV": 3.48, "density_g_per_cm3": 2.97, "volume_Å3_per_atom": 11.44, "magnetic_order_without_4f_moments": "none", "covalent_groups_of_non_metals_per_formula_unit": {"H2O": 2, "C10H2O8": 1, "C2O4": 2}, "dimensions_of_bonding": 3, "is_polar": false, "nearest_neighbours_Å": {"H–O": 0.98, "H–C": 1.09, "C–O": 1.25, "C–C": 1.39, "Tb–O": 2.33, "K–O": 2.7}, "neighbours": {"K": "10 O at 2.70 to 3.42 Å [1 more O at 4.02 Å]", "Tb": "8 O at 2.33 to 2.41 Å", "H1": "1 O at 0.98 Å, facing 1 O at 1.75 Å (O–H···O 174°)", "H2": "1 O at 0.99 Å, facing 1 O at 1.67 Å (O–H···O 168°)", "H3": "1 C at 1.09 Å", "C1, C2, C3 and C7": "2 O at 1.25 to 1.27 Å (123 to 127° apart) and 1 C at 1.50 to 1.55 Å", "C4 and C5": "3 C at 1.39 to 1.51 Å", "C6": "1 H at 1.09 Å and 2 C at 1.39 Å (C–C–C 121°)", "O1 and O9": "1 C at 1.25 to 1.26 Å and 1 Tb at 2.33 to 2.39 Å", "O2, O4 and O7": "1 C at 1.25 to 1.26 Å, 1 Tb at 2.37 to 2.41 Å and 1 K at 2.79 to 3.04 Å", "O3": "1 C at 1.27 Å, 1 Tb at 2.35 Å and 2 K at 2.95 and 3.04 Å", "O5": "2 H at 0.98 and 0.99 Å (110° apart), 1 Tb at 2.35 Å and 1 K at 2.87 Å", "O6": "1 C at 1.25 Å, 1 Tb at 2.33 Å and 1 K at 2.70 Å", "O8": "1 C at 1.25 Å and 3 K (1 at 3.04, 1 at 3.41 and 1 at 3.42 Å)"}, "shortest_distances_of_other_pairs_Å": {"K–C": 3.34, "K–K": 3.69}, "lowest_mixture_of_other_formulas": [{"formula": "KTb(CO3)2", "space_group": "C2/c", "share_of_atoms": 0.476, "formation_energy_eV_per_atom": -2.372, "structure_is_by_analogy": true}, {"formula": "H2O", "space_group": "R-3", "share_of_atoms": 0.214, "formation_energy_eV_per_atom": -1.067, "structure_is_from": "the Materials Project"}, {"formula": "C", "share_of_atoms": 0.202}, {"formula": "CO2", "space_group": "Pa-3", "share_of_atoms": 0.107, "formation_energy_eV_per_atom": -1.384, "structure_is_from": "the Materials Project"}], "energy_above_that_mixture_meV_per_atom": 98}, "measured": ["Measured at an unlisted temperature: a = 6.674 Å, b = 7.603 Å, c = 11.003 Å, α = 100.21°, β = 103.89° and γ = 106.92° (Yang et al., CrystEngComm, 2009; COD 7200904). The relaxed volume is 3.9% smaller. In the measured cell, the relaxed fractional coordinates put every atom but H within 0.09 Å of its measured place, and every H within 0.23 Å. A measured place of H is often rough, above all where it was found with X-rays, which hardly see H and put it too near the atom that it is bonded to.", "Measured: volume 11.90 Å³/atom (293 K, diffraction)."], "notes_on_the_results": {"notes": ["DFT reaches this structure both by itself and after a learned potential has taken the relaxation's first steps. No distortion of lower symmetry was looked for, except any that an order of spins or orbitals brings, so the crystal may be unstable against one.", "The formation energy is relative to bcc K, hcp Tb (taken without spin, though weak 5d moments would lower it by about 20 meV per atom), H₂ molecules, graphite and O₂ molecules.", "No moments survive from a start with parallel spins.", "The band gap is direct, at the zone-boundary point k = (0, 0, 0.5). The valence bands are as high at Γ, to within 0.01 eV. The conduction bands are as low at the zone-boundary point k = (0, 0.5, −0.5), to within 0.01 eV. Here k is in the reciprocal axes of the conventional cell."]}, "run_times": {"relaxation_and_ground_state": ["The learned potential PET-OMat, first guess at the structure, which DFT may not use (42 atoms): 16 s on 4 vCPUs (AMD EPYC).", "Our DFT code, r²SCAN+rVV10 single point, 3 runs (42 atoms): from 13 s (24 k-points, spin-polarised) to 21 s (96 k-points) on 16 vCPUs (AMD EPYC), summing to 49 s.", "Our DFT code, r²SCAN+rVV10 relaxation, 2 runs (42 atoms, 10 steps): 22 s (18 k-points) and 32 s (24 k-points) on 16 vCPUs.", "Our DFT code, r²SCAN+rVV10 single point with band energies, 2 runs (42 atoms, 24 k-points): 24 s (bands at 61 k-points) and 25 s (bands at 91 k-points) on 16 vCPUs (AMD EPYC).", "Together these used 42 vCPU-minutes."]}}